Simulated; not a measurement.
{"conductor": "Pt (fcc)", "space_group": "Fm-3m (225)", "shape": "a free-standing (110) film", "atoms_in_the_bare_cut's_repeat": "Pt3", "nominal_thickness_nm_at_PBEsol's_lattice": 0.42, "series": ["The (110) films of Pt (fcc)"], "about": "The ballistic conductance counts the channels that are open along the current, with the atoms at rest. It's the most that this perfect periodic structure could pass, with ideal contacts, and isn't a resistivity: a real line conducts far less once it's longer than a mean free path, and roughness can scatter its surface's states most.", "method": "Plane-wave PAW DFT in VASP, in PBEsol, r²SCAN and RPBE, at 450 eV, with the datasets Pt, about 15 Å of vacuum and no dipole correction. The structure is PBEsol's, and in r²SCAN and RPBE it's scaled evenly to that method's own bulk volume, without being relaxed again. The self-consistent run, which gives the work function, has a Gaussian smearing of 0.06 eV, and k-points that span 60 Å or more. In its fixed potential we took the bands and their slopes at 1748 k-points in PBEsol, on a mesh that is 3 times as fine near the Fermi level. Our own script then continued each level linearly across its cell of that mesh, found the chemical potential at 300 K, and averaged the number of open channels over the electrons' energies. The bulk's values are calculated likewise, along the same direction. The nominal thickness is that of a layer that holds the conductor's atoms at the bulk's mean volume for an atom. The excess energy is at 0 K, over as much of the bulk crystal as its atoms make. 1 fΩ m² is 10⁻¹⁵ Ω m², and one quantum is 77.5 µS.", "structure_found_by": "It's a flat cut through the crystal. It keeps PBEsol's bulk lattice along its plane, in the shortest repeat. PBEsol relaxed all its atoms, both as cut and from a shaken start with no symmetry. The shaken one ended no lower, to within 4 meV, so PBEsol then relaxed the other. Longer repeats and other packings weren't searched, so it needn't be the lowest form, and a real film might reconstruct or break up. PBEsol's relaxation has 0.1 eV of smearing, and k-points that span 40 Å or more. With those it also tried a start with parallel moments and one with mixed signs. The cell is 0.032 eV lower with moments, so it was relaxed again with them, and the other methods start from those. Each method's final run also started from larger moments, whose state is taken, with no further relaxation, if it's over 3 meV lower. Another magnetic order may be lower still.", "tests": "Our sums gave free electrons' exact conductance within 1% in one, two and three dimensions, but they can miscount at a node or a small gap, usually upwards, unless the mesh there is very fine. Several metals' bulk conductances are within about 1% of those that a second code, our DFT code, gave by another method, and CoSi's and CuAl2's within 3%. A finer mesh moved most tested bulks' by at most about 1%. In seven films, of Cu, Ru, Mo, NiAl, MoP, CoSi and NbAs, a cutoff of 600 eV, 5 Å more vacuum, denser k-points or a finer mesh for the bands moved r²SCAN's conductance by at most 1.1%, its excess energy by 0.4% and its work function by 0.03 eV (0.7%). ", "lab_check": "The conductance hasn't been checked against measurements. The work functions missed our check, on 24 clean faces of ten elements, in films of 1.5 nm or more, against Derry, Kern and Worth's recommended values (as arXiv:1902.07811 quotes them). On average r²SCAN's were 0.28 eV (5.9%) off, PBEsol's 0.20 eV (4.2%) and RPBE's 0.41 eV (8.7%), mostly too low, where our mark was 5%. Their changes between faces were 38 to 43% off, against a mark of 35%, though about 89% had the right sign.", "results": {"PBEsol": {"ballistic_conductance_along": {"[1-10]": {"in_quanta_of_2e2_over_h_per_nm_of_width": 9.65, "per_area_of_the_cross_section_per_fOhm_m2": 1.8, "the_bulk's_per_fOhm_m2": 2.14, "over_the_bulk's": 0.842, "quanta_with_the_chemical_potential_shifted_by_eV": {"-0.2": 10.2, "-0.1": 10.4, "+0.1": 9.64, "+0.2": 9.1}, "percent_in_the_up_spin": 46, "conductivity_over_the_bulk's_if_all_states_had_one_lifetime": 0.888}, "[001]": {"in_quanta_of_2e2_over_h_per_nm_of_width": 8.13, "per_area_of_the_cross_section_per_fOhm_m2": 1.52, "the_bulk's_per_fOhm_m2": 2.19, "over_the_bulk's": 0.694, "quanta_with_the_chemical_potential_shifted_by_eV": {"-0.2": 8.03, "-0.1": 8.71, "+0.1": 8.21, "+0.2": 7.43}, "percent_in_the_up_spin": 47, "conductivity_over_the_bulk's_if_all_states_had_one_lifetime": 0.549}}, "density_of_states_at_the_chemical_potential_per_eV_and_atom_of_the_conductor": 1.67, "the_bulk's_density_of_states": 2.0, "work_function_eV": 5.3, "excess_energy_eV_per_atom": 1.076, "excess_energy_per_nominal_surface_J_m2": 2.38, "moments_in_the_atoms'_spheres_muB": {"least": 0.18, "most": 0.49, "sum": 1.16}}, "r²SCAN": {"lengths_scaled_by": 1.0068, "ballistic_conductance_along": {"[1-10]": {"in_quanta_of_2e2_over_h_per_nm_of_width": 8.85, "per_area_of_the_cross_section_per_fOhm_m2": 1.64, "the_bulk's_per_fOhm_m2": 2.03, "over_the_bulk's": 0.806, "quanta_with_the_chemical_potential_shifted_by_eV": {"-0.2": 9.48, "-0.1": 9.56, "+0.1": 8.24, "+0.2": 7.82}, "percent_in_the_up_spin": 44, "conductivity_over_the_bulk's_if_all_states_had_one_lifetime": 0.946}, "[001]": {"in_quanta_of_2e2_over_h_per_nm_of_width": 7.72, "per_area_of_the_cross_section_per_fOhm_m2": 1.43, "the_bulk's_per_fOhm_m2": 2.07, "over_the_bulk's": 0.692, "quanta_with_the_chemical_potential_shifted_by_eV": {"-0.2": 7.84, "-0.1": 8.42, "+0.1": 7.17, "+0.2": 6.77}, "percent_in_the_up_spin": 44, "conductivity_over_the_bulk's_if_all_states_had_one_lifetime": 0.627}}, "density_of_states_at_the_chemical_potential_per_eV_and_atom_of_the_conductor": 1.18, "the_bulk's_density_of_states": 1.97, "work_function_eV": 5.13, "excess_energy_eV_per_atom": 0.949, "excess_energy_per_nominal_surface_J_m2": 2.07, "moments_in_the_atoms'_spheres_muB": {"least": 0.23, "most": 0.56, "sum": 1.35}}, "RPBE": {"lengths_scaled_by": 1.0189, "ballistic_conductance_along": {"[1-10]": {"in_quanta_of_2e2_over_h_per_nm_of_width": 9.22, "per_area_of_the_cross_section_per_fOhm_m2": 1.69, "the_bulk's_per_fOhm_m2": 2.01, "over_the_bulk's": 0.839, "quanta_with_the_chemical_potential_shifted_by_eV": {"-0.2": 9.41, "-0.1": 9.84, "+0.1": 8.74, "+0.2": 8.63}, "percent_in_the_up_spin": 44, "conductivity_over_the_bulk's_if_all_states_had_one_lifetime": 0.903}, "[001]": {"in_quanta_of_2e2_over_h_per_nm_of_width": 7.76, "per_area_of_the_cross_section_per_fOhm_m2": 1.42, "the_bulk's_per_fOhm_m2": 2.06, "over_the_bulk's": 0.69, "quanta_with_the_chemical_potential_shifted_by_eV": {"-0.2": 7.42, "-0.1": 8.35, "+0.1": 7.53, "+0.2": 7.09}, "percent_in_the_up_spin": 46, "conductivity_over_the_bulk's_if_all_states_had_one_lifetime": 0.574}}, "density_of_states_at_the_chemical_potential_per_eV_and_atom_of_the_conductor": 1.55, "the_bulk's_density_of_states": 2.21, "work_function_eV": 4.98, "excess_energy_eV_per_atom": 0.783, "excess_energy_per_nominal_surface_J_m2": 1.67, "moments_in_the_atoms'_spheres_muB": {"least": 0.21, "most": 0.53, "sum": 1.27}}, "PBEsol+SOC": {"no_result": "It's magnetic in PBEsol, and we added spin–orbit coupling only where there are no moments."}}, "agreement_on_the_conductance_per_area": {"[1-10]": {"range_across_methods_as_percent_of_their_mean": 9, "it_is": "below the bulk's in every method"}, "[001]": {"range_across_methods_as_percent_of_their_mean": 7, "it_is": "below the bulk's in every method"}}, "inside_the_film": {"about": "In PBEsol. The shares of the conductance along [1-10] weigh each state by its projections on the atoms' spheres, which favour d orbitals.", "layers": 3, "spacings_of_the_top_layers_in_the_bulk_and_here_A": [[1.385, 1.288], [1.385, 1.288]], "percent_of_the_conductance_by_layer_from_the_top": [["Pt", 29.9], ["Pt", 40.2], ["Pt", 29.9]]}, "structure_in_PBEsol": {"repeat_A": [[2.7698, 0.0, 0.0], [0.0, 3.9171, 0.0]], "currents'_directions": {"[1-10]": [1.0, 0.0, 0.0], "[001]": [0.0, 1.0, 0.0]}, "atoms_A": [["Pt", 0.0, 0.0, 7.612], ["Pt", 1.385, 1.959, 8.9], ["Pt", 0.0, 0.0, 10.188]], "their_moments_muB": [0.46, 0.16, 0.46]}, "run_times": ["PBEsol relaxation of a bulk crystal, in VASP, 2 runs (1 atoms): 8 to 11 s each on 16 vCPUs (AMD EPYC).", "PBEsol bands of a bulk crystal, in VASP (1 atoms): 111 s on 16 vCPUs (AMD EPYC).", "r²SCAN relaxation of a bulk crystal, in VASP, 2 runs (1 atoms): 14 to 28 s each on 16 vCPUs (AMD EPYC).", "r²SCAN bands of a bulk crystal, in VASP (1 atoms): 319 s on 16 vCPUs (AMD EPYC).", "RPBE relaxation of a bulk crystal, in VASP, 2 runs (1 atoms): 6 to 22 s each on 16 vCPUs (AMD EPYC).", "RPBE bands of a bulk crystal, in VASP (1 atoms): 39 s on 16 vCPUs (AMD EPYC).", "PBEsol bands with spin–orbit coupling of a bulk crystal, in VASP (1 atoms): 564 s on 16 vCPUs (AMD EPYC).", "PBEsol relaxation of a film, in VASP, 4 runs (3 atoms): 28 to 102 s each on 16 vCPUs (AMD EPYC, Intel Xeon).", "PBEsol single point of a film, in VASP, 3 runs (3 atoms): 41 to 85 s each on 16 vCPUs (AMD EPYC, Intel Xeon).", "PBEsol bands of a film, in VASP (3 atoms): 1,159 s on 16 vCPUs (Intel Xeon).", "PBEsol single point of a bulk crystal, in VASP (1 atoms): 55 s on 16 vCPUs (AMD EPYC).", "r²SCAN bands of a film, in VASP (3 atoms): 4,042 s on 16 vCPUs (AMD EPYC).", "r²SCAN single point of a film, in VASP (3 atoms): 491 s on 16 vCPUs (AMD EPYC).", "r²SCAN single point of a bulk crystal, in VASP (1 atoms): 62 s on 16 vCPUs (AMD EPYC).", "RPBE bands of a film, in VASP (3 atoms): 1,136 s on 16 vCPUs (Intel Xeon).", "RPBE single point of a film, in VASP (3 atoms): 125 s on 16 vCPUs (AMD EPYC).", "RPBE single point of a bulk crystal, in VASP (1 atoms): 46 s on 16 vCPUs (AMD EPYC)."]}